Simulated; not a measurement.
{"formula": "C9H8O4", "space_group": "P-1", "property": "band gap", "method": {"name": "HSE06, without phonons or spin–orbit coupling, but for the values that name the coupling", "program": "dft", "known_error": "In our tests on crystals of molecules or rare-gas atoms, HSE06's gap was 2 to 4.6 eV narrower than our G₀W₀'s and 3.8 narrower than one measured band gap, though 0.3 above one edge of absorption."}, "notes": ["Coordinates of k are in the reciprocal axes of the conventional cell."], "values": {"band_gap_eV": 4.68, "gap_type": "direct", "valence_top_at": "zone-boundary point k = (0.5, 0, 0.5)", "conduction_bottom_at": "zone-boundary point k = (0.5, 0, 0.5)", "least_direct_gap_eV": 4.68, "band_gap_with_spin_orbit_eV": 4.68}, "structure": {"cell": {"a": 6.366, "b": 7.319, "c": 9.21, "alpha": 89.33, "beta": 86.67, "gamma": 67.57}, "sites": [["C", "2i", 0.0313, 0.4101, 0.2411], ["C", "2i", 0.0479, 0.2974, 0.8811], ["C", "2i", 0.1275, 0.7785, 0.3348], ["C", "2i", 0.1748, 0.6567, 0.1918], ["C", "2i", 0.264, 0.8951, 0.3164], ["C", "2i", 0.2595, 0.4323, 0.2121], ["C", "2i", 0.3706, 0.8526, 0.1824], ["C", "2i", 0.3629, 0.7789, 0.7036], ["C", "2i", 0.4252, 0.3483, 0.3267], ["H", "2i", 0.0308, 0.5623, 0.6456], ["H", "2i", 0.0344, 0.2689, 0.204], ["H", "2i", 0.2749, 0.9996, 0.3943], ["H", "2i", 0.244, 0.8373, 0.6193], ["H", "2i", 0.3359, 0.3653, 0.1064], ["H", "2i", 0.3014, 0.8269, 0.8147], ["H", "2i", 0.3647, 0.3949, 0.4384], ["H", "2i", 0.4868, 0.9101, 0.1274], ["O", "2i", 0.0018, 0.2321, 0.565], ["O", "2i", 0.128, 0.4376, 0.8469], ["O", "2i", 0.1453, 0.1575, 0.9554], ["O", "2i", 0.3279, 0.7179, 0.1049]], "relaxed_in": "r²SCAN+rVV10", "starting_structure": "a measured one from the Crystallography Open Database"}, "ground_state": {"method": "r²SCAN+rVV10", "program": "dft", "energy_above_hull_meV_per_atom": 311, "band_gap_eV": 3.65, "magnetic_order": "none"}, "notes_on_the_results": {"notes": ["Spin–orbit coupling doesn't change the gap in r²SCAN on this structure, and so is taken not to change HSE06's.", "The remaining notes are on the crystal's structure and ground state.", "Its volume ends 6% smaller than in the measured structure from which it began. The calculation leaves out thermal and zero-point expansion."]}, "run_times": {"this_property": ["HSE06 single point with band energies (42 atoms, 18 k-points, bands at 7 k-points): 25 s on 16 vCPUs (Intel Xeon).", "r²SCAN single point, 2 runs (42 atoms): 6 s (24 k-points) and 12 s (120 k-points) on 16 vCPUs (Intel Xeon).", "r²SCAN single point with band energies, 2 runs (42 atoms, 24 k-points): 15 s (bands at 46 k-points) and 18 s (bands at 106 k-points) on 16 vCPUs (Intel Xeon).", "r²SCAN+SOC single point with band energies (42 atoms, 24 k-points, with a search for the band edges over many further k-points): 24 s on 16 vCPUs (Intel Xeon).", "Together these used 27 vCPU-minutes.", "Of these, the runs added for a study of the band edges with spin–orbit coupling (methods run: r²SCAN, r²SCAN+SOC) used 20 vCPU-minutes.", "A calculation may also rest on runs that weren't added for it."]}}